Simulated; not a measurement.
{"formula": "TiIr5Al4", "space_group": "P4/mmm", "property": "plasma frequency and Fermi velocity", "method": {"name": "r²SCAN", "program": "The DFT code and BoltzTraP2 26.3.1", "known_error": "In our tests on 28 metals, its plasma frequencies missed the measured ones by 13% in the median and were mostly too high, most of all in the magnets Fe and FeSn, at 1.7 and 2.6 times the measured."}, "notes": ["BoltzTraP2 interpolated the bands from 366 irreducible k-points. The sums over the Fermi surface are at 300 K, without spin–orbit coupling. The plasma frequency is Drude's, unscreened. All electrons are taken to have one mean free path λ, which isn't calculated. Correlations that make electrons heavier are left out."], "values": {"plasma_frequency_eV": 4.64, "rms_fermi_velocity_1e5_m_per_s": 7.29, "resistivity_times_mean_free_path_1e-16_ohm_m2": 19.1, "lowest_plasma_frequency_eV": 4.33, "highest_plasma_frequency_eV": 4.79, "resistivity_times_mean_free_path_along_best_axis_1e-16_ohm_m2": 18.4, "resistivity_times_mean_free_path_along_worst_axis_1e-16_ohm_m2": 20.7}, "structure": {"cell": {"a": 2.946, "c": 15.819}, "sites": [["Ti", "1a", 0, 0, 0], ["Ir", "1d", 0.5, 0.5, 0.5], ["Ir", "2h", 0.5, 0.5, 0.1123], ["Ir", "2h", 0.5, 0.5, 0.3086], ["Al", "2g", 0, 0, 0.2084], ["Al", "2g", 0, 0, 0.4033]], "relaxed_in": "r²SCAN", "starting_structure": "a calculated one from the Open Quantum Materials Database"}, "ground_state": {"method": "r²SCAN", "program": "dft", "energy_above_hull_meV_per_atom": 15, "magnetic_order": "none"}, "notes_on_the_results": {"notes": ["The plasma frequency is 4.79 eV in the ab plane and 4.33 along c, with a root mean square of 4.64. On their own k-mesh, these sums have 0.21 states per eV and atom at the Fermi level.", "The resistivity times λ is 18.4 × 10⁻¹⁶ Ω m² in the ab plane and 20.7 along c, with a harmonic mean of 19.1."]}, "run_times": {"this_property": ["r²SCAN single point with band energies (10 atoms, 507 k-points, bands at 63 k-points): 12 s on 4 vCPUs (AMD EPYC).", "r²SCAN single point with band energies, 4 runs (10 atoms, 507 k-points): from 7 s (bands at 156 k-points) to 12 s (bands at 320 k-points) on 16 vCPUs (AMD EPYC), summing to 40 s.", "BoltzTraP2, band interpolation and Boltzmann transport, 3 runs (10 atoms): from 14 s (10 bands, 156 irreducible k-points) to 18 s (10 bands, 366 irreducible k-points) on 4 vCPUs (AMD EPYC), summing to 49 s.", "Together these used 15 vCPU-minutes."]}}